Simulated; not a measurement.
{"formula": "BaCuZn4", "space_group": "C2/m", "property": "optical response and colour of a metal", "method": {"name": "r²SCAN", "program": "dft", "known_error": "In our tests on 21 metals, its reflectance near 633 nm missed the measured one by 4 percentage points in the median, but by 19 to 28 in copper, TiN and AuAl₂, and in an earlier test by 38 in VN."}, "notes": ["The spectrum is that of independent particles, without local fields or spin–orbit coupling. The free electrons' damping isn't calculated, but taken as 0.1 eV. The transitions between bands are smeared by 0.1 eV, and their lifetimes, which would smooth peaks and dips, are left out.", "A reflectance is a flat surface's at normal incidence, and the colour is that of its mirror reflection in daylight. They and ε are means over polarisations. The film is free-standing and has that mean ε, and the sunlight is AM1.5G. The sphere is far smaller than the wavelength, and a value for a range is a mean over photon energy.", "The lowest plasmon is taken as the first energy at which ε₁ rises through zero with an ε₂ under 2, or under 5 if that zero is sharp. The strongest peak of energy loss can lie far higher. Over 8 eV ε₁ often grazes zero, so the plasmon can be many eV wide, and another zero could have counted. Its energy hasn't been tested against measurement."], "structure": {"cell": {"a": 16.07, "b": 6.568, "c": 4.786, "beta": 102.54}, "sites": [["Ba", "4i", 0.2192, 0, 0.1663], ["Cu", "4i", 0.4512, 0, 0.247], ["Zn", "4g", 0, 0.1958, 0], ["Zn", "4i", 0.3868, 0, 0.7378], ["Zn", "8j", 0.0865, 0.186, 0.5519]], "relaxed_in": "r²SCAN", "starting_structure": "a calculated one from the Alexandria database"}, "values": {"unscreened_plasma_energy_of_free_electrons_eV": 4.02, "least_unscreened_plasma_energy_over_polarisations_eV": 2.22, "polarisation_of_plasmon_and_onset": "in the direction in which the crystal conducts best", "lowest_plasmon_eV": 9.8, "interband_onset_eV": null, "reflectance_percent": {"450 nm": 63, "550 nm": 65, "633 nm": 63, "650 nm": 63}, "permittivity_at_633_nm": {"ε1": -7.9, "ε2": 21}, "interband_ε2": {"0.5 eV": 78, "0.75 eV": 45, "1 eV": 35, "1.25 eV": 31, "1.5 eV": 23, "2 eV": 20, "3 eV": 9.4, "5 eV": 4.3}, "plasmonic_quality_−ε1/ε2_at_633_nm": 0.38, "colour_CIELAB": {"L*": 84, "a*": -1, "b*": 1, "C*": 1}, "sunlight_absorbed_by_an_opaque_piece_percent": 34, "daylight_through_a_10_nm_film_percent": 23, "width_of_hyperbolic_range_eV": 0.0, "absorption_of_a_small_sphere_in_water_um2_per_um3": {"400 to 700 nm": 16, "700 to 1350 nm": 4.1}, "mean_interband_ε2_from_800_to_2500_nm": 39}, "ground_state": {"method": "r²SCAN", "program": "dft", "energy_above_hull_meV_per_atom": 110, "magnetic_order": "none"}, "notes_on_the_results": {"notes": ["The free electrons' plasma energy is 4.02 eV (4.7 along b, 4.6 along c and 2.2 perpendicular to the bc plane). The plasmon is given for light polarised in the direction in which the crystal conducts best. With the transitions between bands, the lowest plasmon lies at 9.80 eV, where that polarisation's ε₁ rises through zero and ε₂, with the free electrons' part, is 0.82.", "For light polarised in the direction in which the crystal conducts best, the ε₂ of the transitions between bands is already over 1 at 0.3 eV, the lowest energy that is looked at, so no onset is given. A clear window, in which it stays under 1 just above the plasmon, is looked for only where the plasmon lies under 5 eV.", "At 633 nm, by axis, ε is −16 + 21i at 7° from c, −10 + 20i along b and 2.8 + 22i nearly perpendicular to the bc plane. Depending on the polarisation, the reflectance runs from 54 to 70%, a contrast of 16 points.", "The absorption of a small sphere of it in water has no strong, clear peak between 0.5 and 5 eV, but rises to 134 μm² per μm³ by 5 eV. The sphere's plasmon needs ε₁ near −3.5 and a small ε₂.", "From 0.44 eV to 2.35 eV, ε₁ is negative for one polarisation and positive for another. But to count as hyperbolic it has to be larger in size than ε₂ in both, and no such range is 0.05 eV wide. Within that stretch it comes nearest at 0.88 eV, where ε is −49 + 49i along b and 17 + 23i at 5° from a."]}, "run_times": {"this_property": ["r²SCAN single point with independent-particle optics (12 atoms, 243 k-points, 160 bands, k·p interpolation between the k-points): 28 s on 16 vCPUs (AMD EPYC)."]}}